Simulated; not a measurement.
{"formula": "YS2", "space_group": "C2/m", "property": "dielectric response", "method": {"name": "r²SCAN perturbation theory, at 0 K", "program": "dft", "known_error": "In our tests against measurements, in r²SCAN, electronic permittivities of main-group and closed-shell compounds were typically 4% too high (65 crystals), and static ones under 20 were 4% off (85, mostly measured at room temperature)."}, "notes": ["The indices and the reflectance, at normal incidence, hold well below the gap and above the vibrations, and the polarisability is by Clausius and Mossotti's relation. A single permittivity is a mean over directions, and the single index and the reflectance follow from the mean electronic permittivity. The principal indices are listed lowest first, and the birefringence is their spread.", "Tensors have x along a and y in the plane of a and b, and a Born tensor is that of the atom at its site's listed position, with a row for each direction of the field. An element's sites are numbered in the structure's order.", "The listed frequencies are harmonic, at Γ and transverse, with each degenerate set given once. Stability away from Γ wasn't calculated.", "The remaining notes are on the crystal's structure and ground state.", "The gap in r²SCAN is typically 20 to 30% too narrow, by our tests."], "caution": "Some of these results are doubtful; see the notes after them.", "values": {"static_permittivity": 11.2, "electronic_permittivity": 6.21, "ionic_permittivity": 4.98, "refractive_index": 2.49, "principal_refractive_indices": [2.337, 2.41, 2.716], "birefringence": 0.379, "reflectance_below_the_gap": 0.183, "electronic_polarisability_Å3_per_formula_unit": 10.4, "static_permittivity_tensor": [[12.0, 0, -1.2], [0, 10.4, 0], [-1.2, 0, 11.1]], "electronic_permittivity_tensor": [[7.09, 0, -0.6], [0, 5.46, 0], [-0.6, 0, 6.09]], "born_charges_e": [{"site": "Y", "mean": 3.57, "tensor": [[3.58, 0, -0.11], [0, 3.51, 0], [-0.02, 0, 3.63]]}, {"site": "S1", "mean": -2.41, "tensor": [[-2.81, 0, 0.24], [0, -2.13, 0], [0.26, 0, -2.27]]}, {"site": "S2", "mean": -1.17, "tensor": [[-0.77, 0, -0.13], [0, -1.37, 0], [-0.24, 0, -1.36]]}], "infrared_active_frequencies_cm-1": [184, 198, 221, 224, 256, 256], "permittivity_that_each_adds": [0.29, 0.22, 1.37, 1.43, 0.67, 1.01], "other_optical_frequencies_cm-1": [88, 109, 185, 219, 233, 250, 260, 278, 517], "highest_polar_longitudinal_frequency_cm-1": 325}, "structure": {"cell": {"a": 8.836, "b": 4.281, "c": 7.324, "beta": 95.53}, "sites": [["Y", "4i", 0.1779, 0, 0.2216], ["S", "4i", 0.1365, 0, 0.8466], ["S", "4i", 0.3925, 0, 0.5449]], "relaxed_in": "r²SCAN", "starting_structure": "a calculated one from the Open Quantum Materials Database"}, "ground_state": {"method": "r²SCAN", "program": "dft", "energy_above_hull_meV_per_atom": 3, "magnetic_order": "none"}, "notes_on_the_results": {"notes": ["The k-mesh may be coarse for the vibrations. It wasn't refined further, since a small error in their forces would change the static permittivity by under 4%.", "Of the 4.98 that the ions add to the mean permittivity, 1.43 comes from the vibration at 224 cm⁻¹ (kinetic energy 68% S and 32% Y), 1.37 from that at 221 cm⁻¹ (64% S and 36% Y) and 1.01 from that at 256 cm⁻¹ (84% S and 16% Y). The lowest vibration that adds 0.1 or more is at 184 cm⁻¹ (83% S and 17% Y), and adds 0.29. The polar vibrations' mean frequency, weighted by what each adds and taken over inverse squares, is 228 cm⁻¹.", "The lowest optical vibration's kinetic energy is 77% Y and 23% S, and the highest one's 100% S.", "The structure's symmetry forbids piezoelectricity."]}, "run_times": {"this_property": ["r²SCAN DFPT Γ-point phonons, permittivity and Born charges with their ground state (6 atoms, 108 k-points, further k-points of its own for the field's response): 14 s on 16 vCPUs (AMD EPYC)."]}}